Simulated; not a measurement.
{"formula": "C3H4CuN3S", "space_group": "P2_1/c", "property": "spin–orbit splittings at the band edges", "method": {"name": "r²SCAN with spin–orbit coupling", "program": "dft", "known_error": "In our tests on 11 semiconductors with no atom heavier than tellurium, r²SCAN's split-off energies were typically 5% under the measured ones (in Carrier and Wei, arXiv:cond-mat/0403409), while its gaps are usually too narrow, and its spin splittings have had only one test against measurement (Sakano et al., arXiv:1205.3005)."}, "notes": ["The bands, and so the gap, were made self-consistent with spin–orbit coupling, with no atom moved.", "The crystal has an inversion, which with time reversal keeps every level twofold, so no band's spins are split.", "Coordinates of k are in the reciprocal axes of the conventional cell.", "The remaining notes are on the crystal's structure and ground state.", "r²SCAN+rVV10 puts Cu's and Ag's filled d levels too high, so such a compound's gap is typically 0.6 to 1.1 eV too narrow, and can close."], "values": {"r²SCAN_gap_without_the_coupling_eV": 2.57, "r²SCAN_gap_with_the_coupling_eV": 2.54, "valence_top_at": "zone-boundary point k = (0, 0.5, 0.5)", "conduction_bottom_at": "near k = (0, 0.25, 0)", "valence_spin_splitting_meV": 0, "valence_spin_splitting_coefficient_α_eV_Å": 0, "conduction_spin_splitting_meV": 0, "conduction_spin_splitting_coefficient_α_eV_Å": 0}, "structure": {"cell": {"a": 8.563, "b": 5.004, "c": 12.03, "beta": 114.37}, "sites": [["Cu", "4e", 0.0071, -0.0006, 0.342], ["C", "4e", 0.1982, 0.0067, 0.1518], ["C", "4e", 0.2586, 0.1059, 0.9976], ["C", "4e", 0.4225, 0.7205, 0.1227], ["N", "4e", 0.1089, 0.2234, 0.0971], ["N", "4e", 0.1465, 0.218, 0.4983], ["N", "4e", 0.2966, 0.5678, 0.5912], ["H", "4e", 0.311, 0.0941, 0.9302], ["H", "4e", 0.3858, 0.5639, 0.1697], ["H", "4e", 0.424, 0.6402, 0.039], ["H", "4e", 0.4506, 0.2037, 0.8182], ["S", "4e", 0.1903, 0.6735, 0.772]], "relaxed_in": "r²SCAN+rVV10", "starting_structure": "a measured one from the Crystallography Open Database"}, "ground_state": {"method": "r²SCAN+rVV10", "program": "dft", "energy_above_hull_meV_per_atom": 212, "magnetic_order": "none"}, "notes_on_the_results": {"notes": ["Without the coupling, neither edge is a threefold level that lies clear of the other bands, so no split-off energy is given.", "The remaining notes are on the crystal's structure and ground state.", "Its volume ends 6% smaller than in the measured structure from which it began. The calculation leaves out thermal and zero-point expansion."]}, "run_times": {"this_property": ["r²SCAN single point, 2 runs (48 atoms): 9 s (24 k-points) and 14 s (96 k-points) on 16 vCPUs (AMD EPYC).", "r²SCAN single point with band energies, 3 runs (48 atoms, 24 k-points): from 10 s (bands at 16 k-points) to 37 s (bands at 73 k-points) on 16 vCPUs (AMD EPYC), summing to 66 s.", "r²SCAN+SOC single point with band energies (48 atoms, 24 k-points, with a search for the band edges over many further k-points): 34 s on 16 vCPUs (AMD EPYC).", "Together these used 33 vCPU-minutes."]}}